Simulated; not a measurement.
{"formula": "MgZnTe2", "space_group": "Pna2_1", "property": "orbital make-up of the electronic states", "method": {"name": "r²SCAN+rVV10, with Löwdin's projections of the states", "program": "our DFT code", "known_error": "In our tests on 61 crystals, our DFT code and VASP agreed within 0.05 eV on a centre and 1 point on a share nine times in ten, but another choice of orbitals often changes a share by 10 to 60% of itself, and typically moves a centre by 0.1 eV, or by 0.3 for an early metal's d and 0.7 for a metal's p."}, "notes": ["Our DFT code projects the states on free atoms' orbitals, made orthogonal by Löwdin's method, and our own script averages over energy, so counts and shares are approximate.", "A shell's centre is the mean energy of the middle 80% of its filled states, over all its element's atoms, and its marks are the means around their 10% and 90% points. Its count includes its share of the bonds, so a formally empty shell has one too.", "In our tests against measurement (in arXiv:1505.05245 and arXiv:2007.11150), r²SCAN put the d states of Zn and Cd 1.6 to 3.2 eV too high.", "Energies are from the valence-band top, and states are counted down to −17 eV. A shell may have gaps between its marks, so its centre is a mean and needn't be a level. Weight in a distant band can pull a mark far out, and the centre too.", "The shares of the highest filled and the lowest empty state are means over any states that are degenerate with them. Those within 0.3 eV can differ, since a flatter band nearby can outweigh that state.", "These states are calculated without spin–orbit coupling, which would split Te 5p.", "The remaining notes are on the crystal's structure and ground state.", "The gap in r²SCAN+rVV10 is typically 20 to 30% too narrow, by our tests.", "With spin–orbit coupling a gap in r²SCAN+rVV10 is usually too narrow, so it needn't be nearer the real one than the gap without."], "caution": "Some of these results are doubtful; see the notes after them.", "structure": {"cell": {"a": 7.643, "b": 8.867, "c": 7.255}, "sites": [["Mg", "4a", 0.0863, 0.1233, 0], ["Zn", "4a", 0.0795, 0.6258, 0.0014], ["Te", "4a", 0.0734, 0.6169, 0.3659], ["Te", "4a", 0.0925, 0.1337, 0.3842]], "relaxed_in": "r²SCAN+rVV10", "starting_structure": "a calculated one from the Alexandria database"}, "values": {"filled_shells": {"Zn 3d": {"electrons_per_atom": 10.0, "centre_eV": -6.54, "lower_mark_eV": -6.7, "upper_mark_eV": -6.4}, "Te 5s": {"electrons_per_atom": 1.9, "centre_eV": -10.58, "lower_mark_eV": -11.0, "upper_mark_eV": -8.6}, "Te 5p": {"electrons_per_atom": 5.2, "centre_eV": -1.92, "lower_mark_eV": -4.0, "upper_mark_eV": -0.7}}, "shares_within_0.3_eV_of_the_valence_band_top_percent": {"Te 5p": 95, "Zn 3d": 2, "the rest": 3}, "shares_within_0.3_eV_of_the_conduction_band_bottom_percent": {"Te 5p": 18, "Te 5s": 8, "the rest": 74}, "shares_of_the_highest_filled_state_percent": {"Te 5p": 96, "Zn 3d": 3, "the rest": 2}, "shares_of_the_lowest_empty_state_percent": {"Te 5s": 31, "Te 5p": 2, "the rest": 67}}, "ground_state": {"method": "r²SCAN+rVV10", "program": "our DFT code", "energy_above_hull_meV_per_atom": 17, "magnetic_order": "none"}, "notes_on_the_results": {"notes": ["The rest of the states lies in shells that aren't named, such as most elements' outer s, or in no orbital, as between the atoms. At the conduction-band bottom it is so large that the named shells are a poor description. Most metals' empty p shells aren't projected on, so their neighbours' counts and shares take in part of that weight."]}, "run_times": {"this_property": ["Our DFT code, r²SCAN+rVV10 single point with density of states (16 atoms, 48 k-points, 448-point k-mesh for the density of states): 75 s on 16 vCPUs (Intel Xeon)."]}}